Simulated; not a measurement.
{"formula": "Pt2SnBi2", "space_group": "P2_1/m", "property": "relaxed structure and formation energy", "method": {"name": "r²SCAN+rVV10", "program": "dft"}, "notes": ["A learned potential took the relaxation's first steps, and DFT finished it. No distortion of lower symmetry was looked for, except any that an order of spins or orbitals brings, so the crystal may be unstable against one.", "The values with spin–orbit coupling rest on a further run, with no atom moved. All the others leave it out. In our tests on four compounds of Pb, formation energies lay 0.12 eV per atom below measured enthalpies on average without the coupling, and 0.03 below with it.", "The hull is built from a list of measured and predicted phases of these elements, in the same method. Most of those were relaxed by a learned potential and then loosely by DFT, which in a few left the potential's cell as it was.", "In our tests the cohesive energies of 22 transition metals missed by 0.4 eV per atom on average, and a compound carries its elements' errors in proportion.", "Without spin–orbit coupling, which lowers free atoms of Tl, Pb, Bi and Po, the cohesive energy is too high.", "The states at the Fermi level are averaged over about 0.1 eV.", "A label such as Pt1 counts that element's sites, in the structure's order.", "The formation energy is relative to fcc Pt, grey Sn and rhombohedral Bi.", "Our list of phases has no other structure of this formula, so none was compared."], "structure": {"cell": {"a": 6.827, "b": 4.087, "c": 9.05, "beta": 99.42}, "sites": [["Pt", "2e", 0.1492, 0.25, 0.1883], ["Pt", "2e", 0.2678, 0.25, 0.5074], ["Sn", "2e", 0.9511, 0.25, 0.6448], ["Bi", "2e", 0.5548, 0.25, 0.3134], ["Bi", "2e", 0.7867, 0.25, 1.0079]], "relaxed_in": "r²SCAN+rVV10", "before_relaxation": {"source": "a calculated one from the Alexandria database", "space_group": "P2_1/m", "cell": {"a": 6.307, "b": 4.161, "c": 9.677, "beta": 99.75}, "sites": [["Pt", "2e", 0.1221, 0.25, 0.197], ["Pt", "2e", 0.3031, 0.25, 0.5046], ["Sn", "2e", 0.9431, 0.25, 0.6329], ["Bi", "2e", 0.5779, 0.25, 0.2981], ["Bi", "2e", 0.7728, 0.25, 0.979]]}}, "values": {"formation_energy_eV_per_atom": -0.339, "energy_above_hull_meV_per_atom": 72, "cohesive_energy_eV_per_atom": 4.5, "band_gap_eV": 0.0, "states_at_fermi_level_per_eV_per_atom": 0.38, "unenhanced_sommerfeld_coefficient_mJ_per_K2_per_mol_of_atoms": 0.89, "density_g_per_cm3": 12.36, "volume_Å3_per_atom": 24.91, "magnetic_order": "none", "formation_energy_with_spin_orbit_eV_per_atom": -0.277, "band_gap_with_spin_orbit_eV": 0.0, "states_at_fermi_level_with_spin_orbit_per_eV_per_atom": 0.4, "dimensions_of_bonding": 3, "is_polar": false, "nearest_neighbours_Å": {"Pt–Sn": 2.66, "Pt–Bi": 2.73}, "neighbours": {"Pt1": "2 Sn at 2.69 Å, 4 Bi (1 at 2.73, 2 at 2.79 and 1 at 2.82 Å) and 1 Pt at 2.87 Å", "Pt2": "3 Sn (1 at 2.66 and 2 at 2.76 Å), 3 Bi (2 at 2.76 and 1 at 2.84 Å) and 1 Pt at 2.87 Å", "Sn": "5 Pt (1 at 2.66, 2 at 2.69 and 2 at 2.76 Å)", "Bi1": "4 Pt (2 at 2.76, 1 at 2.82 and 1 at 2.84 Å) and 1 Bi at 3.40 Å", "Bi2": "3 Pt (1 at 2.73 and 2 at 2.79 Å) and 1 Bi at 3.40 Å"}, "shortest_distances_of_other_pairs_Å": {"Sn–Sn": 3.47, "Sn–Bi": 3.64}, "lowest_mixture_of_other_formulas": [{"formula": "PtBi2", "space_group": "Pbca", "share_of_atoms": 0.6, "formation_energy_eV_per_atom": -0.274, "structure_is_from": "the Materials Project"}, {"formula": "PtSn", "space_group": "P6_3/mmc", "share_of_atoms": 0.4, "formation_energy_eV_per_atom": -0.615, "structure_is_from": "the Materials Project"}], "energy_above_that_mixture_meV_per_atom": 72}, "notes_on_the_results": {"notes": ["No lower state came from starting with parallel spins."], "on_the_method": {"known_error": "On compounds with a large volume per atom in our tests, it missed measured formation enthalpies by 0.06 eV per atom and volumes by 1.7% on average. Its competing phases and elements may have used any of our builds. Put on one zero, their energies agreed within 0.13 meV per atom in nine of ten, but about one magnetic run in fifty ended in another state."}}, "run_times": {"relaxation_and_ground_state": ["The learned potential PET-MAD, first guess at the structure, which DFT may not use (10 atoms): 12 s on 4 vCPUs (AMD EPYC).", "r²SCAN+rVV10 single point, 2 runs (10 atoms): 13 s (120 k-points, light settings) and 17 s (36 k-points, spin-polarised) on 4 vCPUs (AMD EPYC).", "r²SCAN+rVV10 single point, 3 runs (10 atoms): from 9 s (120 k-points, spin-polarised, light settings) to 13 s (336 k-points) on 16 vCPUs (AMD EPYC), summing to 32 s.", "r²SCAN+rVV10 relaxation, 2 runs (10 atoms): 23 s (168 k-points, 9 steps) and 27 s (336 k-points, 6 steps) on 16 vCPUs (AMD EPYC).", "r²SCAN+rVV10 single point with band energies (10 atoms, 180 k-points, bands at 274 k-points): 18 s on 16 vCPUs (AMD EPYC).", "r²SCAN+rVV10 single point with density of states (10 atoms, 80 k-points, 640-point k-mesh for the density of states): 9 s on 16 vCPUs (AMD EPYC).", "r²SCAN+rVV10+SOC single point with density of states (10 atoms, 80 k-points, 640-point k-mesh for the density of states): 47 s on 16 vCPUs (AMD EPYC).", "Together these used 44 vCPU-minutes."]}}